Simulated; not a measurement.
{"formula": "Si3N4", "space_group": "Fd-3m", "property": "infrared spectrum", "method": {"name": "r²SCAN, from the harmonic vibrations at Γ and the Born charges", "program": "dft", "known_error": "In our tests of r²SCAN on 200 measured infrared and Raman lines of 41 crystals, half of the frequencies were within 1.6% and nine in ten within 7%, soft ones worst, but no intensity was compared with a measurement."}, "notes": ["By symmetry, the optical modes are A1g + Eg + 3T2g, seen in Raman spectra alone; 4T1u, seen in infrared spectra alone; and 2A2u + 2Eu + T1g + 2T2u, seen in neither.", "Only a few kinds of bond are examined in naming a mode's motion, so it may also stretch others.", "The lines are at their harmonic, transverse frequencies. Stability away from Γ wasn't calculated. Intensities are areas, averaged over directions and for a mole of the formula as it's written. A relative one has the largest as 100, and is null where symmetry forbids the line. Only the main shares of the kinetic energy are given.", "The remaining notes are on the crystal's structure and ground state.", "The gap in r²SCAN is typically 20 to 30% too narrow, by our tests."], "values": {"infrared_active_lines": 4, "strongest_line_cm-1": 612, "its_intensity_km_per_mol": 7180, "total_intensity_km_per_mol": 10482, "highest_polar_longitudinal_frequency_cm-1": 1054, "lines": [{"frequency_cm-1": 319, "symmetry": "T2u", "relative_intensity": null, "raman_active": false, "kinetic_energy": "Si 92%"}, {"frequency_cm-1": 416, "symmetry": "T1u", "relative_intensity": 0, "raman_active": false, "kinetic_energy": "Si 86%"}, {"frequency_cm-1": 424, "symmetry": "T2g", "relative_intensity": null, "raman_active": true, "kinetic_energy": "Si 65%, N 35%"}, {"frequency_cm-1": 449, "symmetry": "Eu", "relative_intensity": null, "raman_active": false, "kinetic_energy": "Si 100%"}, {"frequency_cm-1": 508, "symmetry": "T1g", "relative_intensity": null, "raman_active": false, "kinetic_energy": "N 100%"}, {"frequency_cm-1": 527, "symmetry": "Eg", "relative_intensity": null, "raman_active": true, "kinetic_energy": "N 100%"}, {"frequency_cm-1": 612, "symmetry": "T1u", "relative_intensity": 100, "raman_active": false, "kinetic_energy": "N 63%, Si 37%", "motion": "stretches Si–N"}, {"frequency_cm-1": 631, "symmetry": "T2u", "relative_intensity": null, "raman_active": false, "kinetic_energy": "N 92%", "motion": "stretches Si–N"}, {"frequency_cm-1": 729, "symmetry": "T2g", "relative_intensity": null, "raman_active": true, "kinetic_energy": "N 67%, Si 33%", "motion": "stretches Si–N"}, {"frequency_cm-1": 735, "symmetry": "T1u", "relative_intensity": 7, "raman_active": false, "kinetic_energy": "Si 91%"}, {"frequency_cm-1": 787, "symmetry": "Eu", "relative_intensity": null, "raman_active": false, "kinetic_energy": "N 100%"}, {"frequency_cm-1": 788, "symmetry": "A2u", "relative_intensity": null, "raman_active": false, "kinetic_energy": "Si 100%"}, {"frequency_cm-1": 812, "symmetry": "T1u", "relative_intensity": 38, "raman_active": false, "kinetic_energy": "N 74%, Si 26%", "motion": "stretches Si–N"}, {"frequency_cm-1": 848, "symmetry": "T2g", "relative_intensity": null, "raman_active": true, "kinetic_energy": "N 98%", "motion": "stretches Si–N"}, {"frequency_cm-1": 954, "symmetry": "A2u", "relative_intensity": null, "raman_active": false, "kinetic_energy": "N 100%", "motion": "stretches Si–N"}, {"frequency_cm-1": 981, "symmetry": "A1g", "relative_intensity": null, "raman_active": true, "kinetic_energy": "N 100%", "motion": "stretches Si–N"}]}, "structure": {"origin_choice": 2, "cell": {"a": 7.73}, "sites": [["Si", "8a", 0.125, 0.125, 0.125], ["Si", "16d", 0.5, 0.5, 0.5], ["N", "32e", 0.2574, 0.2574, 0.2574]], "relaxed_in": "r²SCAN", "starting_structure": "a calculated one from the Open Quantum Materials Database"}, "ground_state": {"method": "r²SCAN", "program": "dft", "energy_above_hull_meV_per_atom": 161, "magnetic_order": "none"}, "notes_on_the_results": {"notes": ["The Born charges, as means over directions and each element's atoms, are 3.64 for Si and −2.73 for N. A flat surface's strongest phonon polariton, at which the permittivity is −1, lies at 1006 cm⁻¹.", "The remaining notes are on the crystal's structure and ground state.", "The crystal lies 161 meV per atom above another structure of this formula, a measured one (COD 2102550) in space group P6_3/m."]}, "run_times": {"this_property": ["r²SCAN DFPT Γ-point phonons, permittivity and Born charges with their ground state (14 atoms, 5×5×5 k-mesh, further k-points of its own for the field's response): 12 s on 16 vCPUs (AMD EPYC)."]}}